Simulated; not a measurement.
{"formula": "Rb2MnNp2Te6", "space_group": "C2/m", "property": "plasma frequency and Fermi velocity", "method": {"name": "r²SCAN+rVV10", "program": "The DFT code and BoltzTraP2 26.3.1", "known_error": "In our tests on 28 metals, its plasma frequencies missed the measured ones by 13% in the median and were mostly too high, most of all in the magnets Fe and FeSn, at 1.7 and 2.6 times the measured."}, "notes": ["BoltzTraP2 interpolated the bands from 2857 irreducible k-points. The sums over the Fermi surface are at 300 K, without spin–orbit coupling. The plasma frequency is Drude's, unscreened. All electrons are taken to have one mean free path λ, which isn't calculated. Correlations that make electrons heavier are left out.", "In reality an actinide's 5f bands are much changed by spin–orbit coupling and by correlation, which are left out, so these figures are only a rough guide wherever those bands reach the Fermi level.", "These are the figures of the magnetic order that is given, and can change much with that order.", "The remaining notes are on the crystal's structure and ground state.", "A partly filled 5f shell has several states in r²SCAN, and a calculation can end in one that is up to 0.1 eV per atom above the lowest, with another gap and another ranking of the magnetic orders. In our tests, r²SCAN's volumes for metals with moments on uranium, plutonium or americium ran from 6% too small to 15% too large.", "The ground state's moments on neptunium are the spins alone, without the orbital moments that spin–orbit coupling brings. The real moments on neptunium, and their order, may be quite different, and in many such metals they vanish.", "DFT can miss strong correlation in the 5f bands of neptunium, so the real states at the Fermi level may be quite different.", "The ground state's two gaps alone don't show whether spin–orbit coupling has inverted the bands.", "r²SCAN+rVV10 can give a metal moments that are too large, or that the real one lacks, and can choose the wrong order."], "caution": "Some of these results are doubtful; see the notes after them.", "structure": {"cell": {"a": 7.54, "b": 12.972, "c": 9.029, "beta": 106.84}, "sites": [["Rb", "4g", 0, 0.1716, 0], ["Mn", "2c", 0, 0, 0.5], ["Np", "4h", 0, 0.3318, 0.5], ["Te", "4i", 0.2484, 0, 0.3075], ["Te", "8j", 0.2293, 0.1569, 0.6973]], "relaxed_in": "r²SCAN+rVV10", "starting_structure": "a calculated one from the Alexandria database"}, "values": {"plasma_frequency_eV": 0.99, "rms_fermi_velocity_1e5_m_per_s": 1.48, "resistivity_times_mean_free_path_1e-16_ohm_m2": 86.4, "lowest_plasma_frequency_eV": 0.16, "highest_plasma_frequency_eV": 1.31, "resistivity_times_mean_free_path_along_best_axis_1e-16_ohm_m2": 52.6, "resistivity_times_mean_free_path_along_worst_axis_1e-16_ohm_m2": null, "spin_polarisation_of_current_percent": 100}, "ground_state": {"method": "r²SCAN+rVV10", "program": "dft", "energy_above_hull_meV_per_atom": 117, "magnetic_order": "ferromagnetic", "kind_of_order_is_decided_in_this_method": false}, "notes_on_the_results": {"notes": ["The plasma frequency is 1.31 eV along b, 1.09 along a and 0.16 normal to the ab plane, with a root mean square of 0.99.", "The resistivity times λ is 52.6 × 10⁻¹⁶ Ω m² along b, 66.0 along a and 1800 normal to the ab plane, with a harmonic mean of 86.4. A product of over 999 isn't given as a value, since it is only rough, and the k-mesh's noise can make it far too low.", "The mean plasma frequency is 0.99 eV for the majority spin and 0.00 eV for the minority spin, which add in squares. In these sums the two spins have 0.66 and 0.00 states per eV and atom. With one relaxation time, the current's spin polarisation is 100%, in favour of the majority spin.", "A plasma frequency under 0.2 eV may be mostly the k-mesh's noise.", "The remaining notes are on the crystal's structure and ground state.", "The magnetic order is undecided, since the lowest states are too close to rank with confidence."]}, "run_times": {"this_property": ["r²SCAN+rVV10 single point with band energies, 14 runs (11 atoms, 288 k-points, spin-polarised): from 3.8 min (bands at 55 k-points) to 13 min (bands at 538 k-points) on 16 vCPUs (Intel Xeon), summing to 96 min.", "BoltzTraP2, band interpolation and Boltzmann transport, 5 runs (11 atoms, 7 bands): from 4 s (55 irreducible k-points) to 41 s (2,857 irreducible k-points) on 4 vCPUs, summing to 59 s.", "Together these used 26 vCPU-hours."]}}